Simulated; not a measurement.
{"formula": "CaRh6Sn6", "space_group": "Immm", "property": "plasma frequency and Fermi velocity", "method": {"name": "r²SCAN", "program": "The DFT code and BoltzTraP2 26.3.1", "known_error": "In our tests on 28 metals, its plasma frequencies missed the measured ones by 13% in the median and were mostly too high, most of all in the magnets Fe and FeSn, at 1.7 and 2.6 times the measured."}, "notes": ["BoltzTraP2 interpolated the bands from 8092 irreducible k-points. The sums over the Fermi surface are at 300 K, without spin–orbit coupling. The plasma frequency is Drude's, unscreened. All electrons are taken to have one mean free path λ, which isn't calculated. Correlations that make electrons heavier are left out."], "structure": {"cell": {"a": 5.649, "b": 8.655, "c": 9.769}, "sites": [["Ca", "2a", 0, 0, 0], ["Rh", "4h", 0, 0.2485, 0.5], ["Rh", "8k", 0.25, 0.25, 0.25], ["Sn", "4g", 0, 0.3368, 0], ["Sn", "4i", 0, 0, 0.3346], ["Sn", "4j", 0.5, 0, 0.1679]], "relaxed_in": "r²SCAN", "starting_structure": "a calculated one from the Alexandria database"}, "values": {"plasma_frequency_eV": 3.97, "rms_fermi_velocity_1e5_m_per_s": 6.27, "resistivity_times_mean_free_path_1e-16_ohm_m2": 22.1, "lowest_plasma_frequency_eV": 1.88, "highest_plasma_frequency_eV": 6.31, "resistivity_times_mean_free_path_along_best_axis_1e-16_ohm_m2": 9.22, "resistivity_times_mean_free_path_along_worst_axis_1e-16_ohm_m2": 84.0}, "ground_state": {"method": "r²SCAN", "program": "dft", "energy_above_hull_meV_per_atom": 4, "magnetic_order": "none"}, "notes_on_the_results": {"notes": ["The plasma frequency is 6.31 eV along b, 2.00 along a and 1.88 along c, with a root mean square of 3.97. On their own k-mesh, these sums have 0.28 states per eV and atom at the Fermi level.", "The resistivity times λ is 9.22 × 10⁻¹⁶ Ω m² along b, 65.9 along a and 84.0 along c, with a harmonic mean of 22.1."]}, "run_times": {"this_property": ["r²SCAN single point with band energies, 19 runs (13 atoms, 180 k-points): from 18 s (bands at 71 k-points) to 85 s (bands at 1,156 k-points) on 16 vCPUs (Intel Xeon), summing to 18 min.", "BoltzTraP2, band interpolation and Boltzmann transport, 5 runs (13 atoms, 5 bands): from 3 s (71 irreducible k-points) to 47 s (2,902 irreducible k-points) on 4 vCPUs (Intel Xeon), summing to 66 s.", "BoltzTraP2, band interpolation and Boltzmann transport (13 atoms, 5 bands, 8,092 irreducible k-points): 3.8 min on 32 vCPUs (AMD EPYC).", "Together these used 6.8 vCPU-hours."]}}